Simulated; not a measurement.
{"title": "Diffusion of Mo through Os, by vacancies", "series": ["Guests in Os, on the host's site", "Mo in elemental metals, on the host's site"], "method": "Plane-wave PAW DFT in our DFT code, in a neutral periodic cell of the ideal crystal, of fixed size, at 0 K, with no zero-point energy or spin–orbit coupling. The learned potential PET-OMat-S 1.0 proposed starting structures, and gives none of the values. r²SCAN relaxed them with quicker settings: a 3×3×2 k-mesh, a smearing of 0.2 eV, coarser grids, larger cores for a host's late metals, and plane waves that fade out around 390 eV. r²SCAN's energies are single points at those structures, on a 6×6×5 mesh (interpolated from a coarser one) with that cutoff at 570 eV and a search for lower electronic and magnetic states, and are extrapolated from a smearing of 0.1 eV to none. PBEsol, RPBE and optB86b-vdW gave single points on the coarse mesh, with spin only where r²SCAN has moments and with those structures stretched to each one's own lattice, and take r²SCAN's correction for the mesh.", "search": "The potential found 8 forms and tried 34 paths between them. r²SCAN then made 9 relaxations, screened the saddles that could matter by single points, and made 13 climbing-image elastic bands, from bent starts. No saddle's vibrations were calculated. The search allows one vacancy, within 4.9 Å of the guest, and at most one host atom on a wrong site, so it leaves out clusters of vacancies. This is diffusion through the perfect lattice, while in a real film grain boundaries are often much faster.", "definitions": "The migration barrier is the highest saddle of the lowest path found on which the guest can travel without end, over the defect's lowest form. The pair has to travel as a whole, so the vacancy must also get round the guest, or leave it and come back. A binding energy is positive where the two attract. The activation energies are the highest saddle over the lone guest on its site, with and without the cost of making the vacancy, and hold at low temperature while few guests are paired. But where a vacancy costs less than the binding energy, most guests on these sites are paired in equilibrium, so the one with equilibrium vacancies counts from the pair, and equals the migration barrier. Clusters aren't allowed for. A guest that prefers another sort of site has to pay that difference too. A removed host atom joins the host. A relaxation volume is by how much the defect would swell the crystal at a fixed shape (which the bulk modulus also assumes), and directions are on the conventional cell's three axes.", "known_errors": "Against measurements, the main method's activation energies were 7% off on average (0.23 eV, and at worst 32% too low, for Pt in Pt) for self-diffusion in 9 metals, and 6% off on average (0.22 eV, and at worst 17% too high, for Al in Zr) for 14 solutes in Ni, W, Ti and Zr. Differences between guests in one host were off by 0.28 eV, which is 74% of their mean size, and 10 of the 11 over 0.3 eV had the right sign. That misses our mark for the differences. The barrier wasn't checked apart from the other terms. In tests, a final mesh 1.6 times as dense moved 9 barriers by 0.01 eV on average (0.4% of their size, and 0.03 eV at most), and 21 vacancies' formation energies by 0.03 eV on average (1.4% of their size, and 0.13 eV at most). Cells of twice the size moved 14 barriers by 0.09 eV on average (3.0% of their size, and 0.39 eV at most), and 12 vacancies' formation energies by 0.07 eV on average (2.3% of their size, and 0.29 eV at most). VASP in our DFT code's place moved 7 barriers by 0.01 eV on average (0.3% of their size, and 0.02 eV at most), and 4 vacancies' formation energies by 0.01 eV on average (0.3% of their size, and 0.02 eV at most). The search can miss a lower path or form. Of 53 routes that a test searched again, twice as hard and with other potentials, 4 ended with a saddle or a resting form over 0.1 eV lower, and 2 with one that much higher, by up to 23% of the barrier. Binding energies are less sure in proportion. The denser mesh moved 7 of them by 0.03 eV on average (9% of their size, and 0.06 eV at most), and the larger cells moved 10 by 0.04 eV (10%, and 0.14 eV at most).", "host": {"name": "Os", "structure": "hexagonal close-packed", "space_group": "P6_3/mmc (194)", "r²SCAN lattice constants, Å": [2.738, 2.738, 4.318], "r²SCAN bulk modulus, GPa": 427, "supercell": "96 sites, at least 10.95 Å from their images"}, "values": {"migration barrier, eV": {"r²SCAN": 3.23, "PBEsol": 3.25, "RPBE": 2.98, "optB86b-vdW": 3.08}, "vacancy's formation energy, eV": {"r²SCAN": 3.27, "PBEsol": 3.48, "RPBE": 3.08, "optB86b-vdW": 3.31}, "activation energy with equilibrium vacancies, eV": {"r²SCAN": 6.48, "PBEsol": 6.73, "RPBE": 6.06, "optB86b-vdW": 6.41}, "binding energy of the lowest pair, eV": {"r²SCAN": 0.02, "PBEsol": 0.0, "RPBE": -0.01, "optB86b-vdW": -0.02}, "activation energy at a fixed concentration of vacancies, eV": {"r²SCAN": 3.21, "PBEsol": 3.25, "RPBE": 2.99, "optB86b-vdW": 3.1}, "r²SCAN binding energy of a pair 4.71 Å apart, eV": -0.02, "directions": "That barrier is for travel within the (0 0 1) plane or any equivalent. A vacancy that goes further than 4.9 Å from the guest wasn't tried, and might open more directions at that barrier.", "migration barrier in all three dimensions (an upper bound), eV": {"r²SCAN": 3.37, "PBEsol": 3.41, "RPBE": 3.13, "optB86b-vdW": 3.22}, "agreement": "r²SCAN, PBEsol, RPBE and optB86b-vdW put the migration barrier from 2.98 to 3.25 eV, a spread of 8% of r²SCAN's value."}, "rates": {"about": "Each is log₁₀ of a rate in s⁻¹, as ν exp(−E/kT) with that functional's energy. ν is 3.4 THz, the frequency in a sine-shaped well of the limiting hop's r²SCAN height, length and mass. That leaves out the entropy and the number of equivalent hops, which can add two or more decades, and an error of 0.1 eV is 0.75 decades at 400 °C.", "one pair's passages over the highest saddle": {"100 °C": {"r²SCAN": -31.1, "PBEsol": -31.4, "RPBE": -27.7, "optB86b-vdW": -29.1}, "400 °C": {"r²SCAN": -11.7, "PBEsol": -11.8, "RPBE": -9.8, "optB86b-vdW": -10.5}, "800 °C": {"r²SCAN": -2.7, "PBEsol": -2.8, "RPBE": -1.5, "optB86b-vdW": -1.9}}, "one guest atom's, with equilibrium vacancies": {"100 °C": {"r²SCAN": -75.0, "PBEsol": -78.4, "RPBE": -69.4, "optB86b-vdW": -74.0}, "400 °C": {"r²SCAN": -36.0, "PBEsol": -37.9, "RPBE": -32.9, "optB86b-vdW": -35.4}, "800 °C": {"r²SCAN": -17.9, "PBEsol": -19.1, "RPBE": -15.9, "optB86b-vdW": -17.6}}}, "the lowest form, in r²SCAN": {"form": "The guest is on a site of Os, 0.08 Å from its centre. Empty site: Os (2.6 Å from the guest).", "guest's nearest atoms' distances, Å": {"Os": [2.66, 2.66, 2.68, 2.68, 2.72, 2.72, 2.72, 2.75, 2.75, 2.8, 2.8]}, "guest's Bader charge, e": 0.98, "guest's Bader volume, Å³": 12.4, "guest's moment, μB": 0.0, "relaxation volume, Å³": -2.7, "atoms around the guest (x y z from it, Å)": "Os -1.43 -0.76 2.11; Os -0.06 1.62 2.11; Os 2.68 0.01 -0.07; Os 1.33 -2.33 -0.07; Os 1.33 -0.77 -2.24; Os -0.05 1.60 -2.20; Os -1.41 -0.76 -2.20; Os 1.33 2.40 -0.04; Os -1.42 -2.36 -0.04; Os -1.43 2.41 -0.06; Os -2.80 0.03 -0.06"}, "the highest saddle, in r²SCAN": {"on a hop in which": "an atom of Os moves 2.72 Å", "that atom's nearest atoms' distances, Å": {"Os": [2.41, 2.46, 2.47, 2.56, 2.83, 2.86, 2.87], "Mo": [2.84]}, "guest's nearest atoms' distances, Å": {"Os": [2.67, 2.7, 2.7, 2.72, 2.72, 2.72, 2.72, 2.75, 2.76, 2.79, 2.81, 2.84]}, "guest's Bader charge, e": 0.96, "guest's Bader volume, Å³": 12.1, "guest's moment, μB": 0.0, "relaxation volume, Å³": 0.6, "atoms around the guest (x y z from it, Å)": "Os -1.40 -0.86 -2.11; Os -1.37 2.32 0.07; Os 1.36 -0.83 2.18; Os -0.01 1.56 2.23; Os 1.37 -1.04 -2.11; Os 2.72 0.01 -0.01; Os -1.37 -0.82 2.21; Os 1.37 2.38 0.15; Os -2.76 -0.03 0.05; Os -1.38 -2.42 0.07; Os 1.36 -2.46 0.06; Os 1.32 1.38 -2.10"}, "path": {"about": "Energies here are r²SCAN's with the quicker settings, over form A, which is the lowest with the final ones. These hops can be repeated without end, and each round advances the guest by 1.37 Å along [0 1 0] on average.", "forms": {"A": {"energy, eV": 0.0, "form": "The guest is on a site of Os, 0.08 Å from its centre. Empty site: Os (2.6 Å from the guest)."}, "B": {"energy, eV": 0.12, "form": "The guest is on a site of Os, 0.02 Å from its centre. Empty site: Os (3.8 Å from the guest)."}}, "hops": [{"from": "A", "to": "B", "in which": "an atom of Os moves 2.72 Å", "top, eV": 3.29}, {"from": "B", "to": "A", "in which": "an atom of Os moves 2.72 Å", "top, eV": 3.29}, {"from": "A", "to": "A", "in which": "the guest moves 2.52 Å", "top, eV": null, "note": "Its top wasn't converged in DFT, but was judged to lie below the highest."}]}, "run_times": ["r²SCAN relaxation of the perfect supercell, in our DFT code (96 atoms): 90 s on 16 vCPUs (AMD EPYC).", "r²SCAN single points at the full cutoff, on the fine mesh with a search for lower electronic states, and on the coarse mesh, in our DFT code, 5 runs (95 to 96 atoms): 1,415 to 3,359 s each on 16 vCPUs (AMD EPYC, Intel Xeon).", "single points in PBEsol, RPBE, optB86b-vdW, in our DFT code, 3 runs (95 to 96 atoms): 238 to 494 s each on 8 vCPUs (AMD EPYC).", "relaxations of a reference crystal or molecule in each functional, in our DFT code, 4 runs (1 to 2 atoms): 12 to 20 s each on 8 vCPUs (AMD EPYC, Intel Xeon).", "a search for forms and paths with the learned potential PET-OMat-S 1.0, which only proposes structures (95 atoms): 443 s on 8 vCPUs (Intel Xeon).", "a stretch of the search for the lowest path, which is many r²SCAN relaxations and elastic bands, in our DFT code, 3 runs (95 atoms): 647 to 2,967 s each on 16 vCPUs (AMD EPYC, Intel Xeon).", "r²SCAN single points at the full cutoff, on the fine mesh with a search for lower electronic states, and on the coarse mesh, in our DFT code, 6 runs (95 atoms): 668 to 3,777 s each on 32 vCPUs (AMD EPYC 9755, Intel Xeon).", "single points in PBEsol, RPBE, optB86b-vdW, in our DFT code (95 atoms): 5,838 s on 16 vCPUs (Intel Xeon).", "a search for single sites' forms with the learned potential PET-OMat-S 1.0, which only proposes structures, 2 runs (95 to 96 atoms): 42 to 122 s each on 4 vCPUs (AMD EPYC, Intel Xeon).", "r²SCAN relaxations of one site, in our DFT code, 2 runs (95 to 96 atoms): 135 to 232 s each on 8 vCPUs (AMD EPYC)."]}